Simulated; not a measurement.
{"formula": "Zn4TeSe3", "space_group": "P-43m", "property": "point defect", "of": {"defect": "F on Te's site"}, "method": {"name": "DD-RSH-CAM supercell at one k-point, with the atoms relaxed from where r²SCAN+rVV10 left them after a search in PBEsol, and corrected for its size, with r²SCAN+rVV10's changes of energy in a larger supercell of 96 atoms", "program": "VASP 6.6.1, with our DFT code for the band gap and the permittivities, and pydefect 0.10.1 for the correction", "known_error": "Seventeen donors' levels were 0.19 eV from measured ones on average, but the six deeper than 0.1 eV were 0.4 off and the worst 1.7; those tests had no larger supercell and no relaxation in the hybrid."}, "notes": ["Charges from +1 to −1 were calculated, in a supercell of 48 atoms whose images lie 10.0 Å apart. There, at one mean-value k-point, away from Γ, VASP relaxed nine defect structures with PBEsol, and then, with r²SCAN+rVV10, the best at each charge that the defect held. A relaxation stops, often at its first step in the second functional, once it is predicted to gain under 4 meV more in the first or 8 meV in the second, and that gain is counted. One that runs out of steps may have up to 50 meV left. The size correction (after Kumagai and Oba) uses a static permittivity of 9.7.", "Only the nearest neighbours are listed, so longer bonds may be left out.", "The remaining notes are on the crystal's structure and ground state.", "The gap in r²SCAN+rVV10 is typically 20 to 30% too narrow, by our tests.", "With spin–orbit coupling a gap in r²SCAN+rVV10 is usually too narrow, so it needn't be nearer the real one than the gap without."], "structure": {"cell": {"a": 5.754}, "sites": [["Zn", "4e", 0.2591, 0.2591, 0.2591], ["Te", "1a", 0, 0, 0], ["Se", "3c", 0, 0.5, 0.5]], "relaxed_in": "r²SCAN+rVV10", "starting_structure": "an ordered model of a disordered alloy, made by putting other elements into a structure from the Materials Project or the Crystallography Open Database and relaxing it with the learned potential PET-OMat"}, "values": {"host_band_gap_eV": 2.59, "stable_charges": [1, -1], "transition_levels": [{"charges": "+1/-1", "above_valence_band_eV": 2.03, "below_conduction_band_eV": 0.56}]}, "ground_state": {"method": "r²SCAN+rVV10", "program": "our DFT code", "energy_above_hull_meV_per_atom": 20, "magnetic_order": "none"}, "notes_on_the_results": {"notes": ["VASP then relaxed the perfect cell and four of the defect's structures in DD-RSH-CAM, on the same lattice but without dispersion forces. The perfect cell's atoms moved by up to 0.01 Å, which gained 0.00 eV, and the defect's structures were given the same moves beforehand. The valence-band top is the perfect cell's highest level, moved by r²SCAN's step from its k-point to the true top. The gap of 2.59 eV is DD-RSH-CAM's by our DFT code on r²SCAN's structure, less the 0.06 eV by which relaxing narrowed it at the cell's k-point. These values leave out spin–orbit coupling, which narrows the ground state's gap by 0.17 eV. DD-RSH-CAM's share of exact exchange falls from 100% at short range to 15% at long range, which is the inverse of the crystal's electronic permittivity, and is half way between at 0.4 Å.", "With r²SCAN+rVV10, VASP also relaxed the states that are stable or nearly so in a larger supercell, of 96 atoms whose images lie 14.1 Å apart, and corrected them likewise. That changed their energies by −0.01 eV at +1, −0.04 eV at 0 and −0.06 eV at −1. DD-RSH-CAM wasn't run in that cell, and its energies at those charges are given the same changes.", "As the Fermi level rises through the gap, the defect's charge goes from +1 to −1. (+1/−1) lies 2.03 eV above the valence-band top and 0.56 eV below the conduction-band bottom. It takes more than one electron at once (negative U), and there the charge 0 lies 0.31 eV higher.", "Counting from the valence-band top, the study from r²SCAN+rVV10's energies, in HSE06's gap of 2.1 eV, has (+1/−1) at 1.61 eV. That puts (+1/−1) 0.52 eV below HSE06's conduction-band bottom.", "At a charge of +1, it has 2 Zn at 2.01 Å, where Te had 4 Zn at 2.59 Å (of which 2 Zn are now 3.15 to 3.20 Å away), and lies 0.6 Å off the site. At a charge of −1, it has 2 Zn at 1.95 Å, where Te had 4 Zn at 2.59 Å (of which 2 Zn are now 2.86 to 2.95 Å away), and lies 1.1 Å off the site, and one Zn atom has moved 1.0 Å towards the defect's site.", "The defect's own relaxation in DD-RSH-CAM gained 0.04 eV at +1, 0.04 eV at 0 and 0.05 eV at −1.", "The following capture's numbers are only for information, and aren't settled, since one of its two states isn't counted as stable. At a charge of −1 the defect can capture a hole from the valence-band top, which frees 1.72 eV. The atoms then move, by 5.0 amu^½ Å in mass-weighted distance, and give 0.70 eV to phonons, so the emission peaks at 1.01 eV. Of that relaxation, 0.08 eV is the correction for the cell's size, mostly for the ions' polarisation beyond it. The motion and its forces are only those within the cell. By the forces that set off that motion, the phonons' mean energy is 23 meV, and so the Huang–Rhys factor is 31. That makes the band 0.30 eV wide at half its height in the cold, and 0.46 eV at 300 K. The two states' parabolas cross 0.37 eV up, which is the classical barrier to capture without light. Any error in DD-RSH-CAM's gap passes into these energies. This capture is at the level (0/−1), 1.72 eV above the valence-band top and 0.87 eV below the conduction-band bottom. That isn't among the levels above, since the state at a charge of 0 misses being stable by 0.31 eV where it comes nearest. In that state, with one unpaired electron and 48% of the atoms' spin on two Zn, it has 4 Zn at 2.02 to 2.78 Å, where Te had 4 Zn at 2.59 Å, and lies 0.7 Å off the site."]}, "run_times": {"this_property": ["Our DFT code, r²SCAN DFPT permittivity and Born charges with their ground state (8 atoms, 5×5×5 k-mesh, 7×7×7 k-mesh for the density and further k-points of its own for the field's response): 69 s on 4 vCPUs (AMD EPYC).", "Our DFT code, RPA@r²SCAN dielectric matrix at one q-point with its ground state (8 atoms, 4 k-points, 795 empty bands, 150 eV screening cutoff): 10 s on 16 vCPUs (AMD EPYC).", "Our DFT code, DD-RSH-CAM single point (8 atoms, 54 k-points): 24 s on 16 vCPUs (AMD EPYC).", "Our DFT code, r²SCAN single point, 2 runs (8 atoms): 8 s (54 k-points) and 8 s (256 k-points) on 4 vCPUs (AMD EPYC).", "Our DFT code, r²SCAN single point with band energies, 3 runs (8 atoms): from 7 s (54 k-points, bands at 3 k-points) to 10 s (54 k-points, bands at 36 k-points) on 4 vCPUs (AMD EPYC), summing to 25 s.", "Our DFT code, HSE06 single point (8 atoms, 54 k-points): 17 s on 16 vCPUs (AMD EPYC).", "Our DFT code, r²SCAN DFPT Γ-point phonons, permittivity and Born charges with their ground state (8 atoms, 5×5×5 k-mesh, 7×7×7 k-mesh for the density and further k-points of its own for the field's response): 40 s on 16 vCPUs (AMD EPYC).", "pydefect, finite-size charge corrections, 17 runs: 2 to 5 s each on 4 vCPUs, summing to 47 s.", "Its runs, timed or not, include those on the perfect crystal, and the semilocal search for the defect's structures."]}}